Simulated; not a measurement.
{"formula": "BaMgS2", "space_group": "P2_1/c", "property": "band gap", "method": {"name": "HSE06, without phonons or spin–orbit coupling, but for the values that name the coupling", "program": "dft", "known_error": "In our tests on 150 semiconductors to which it gave 1 to 4 eV, HSE06 missed the measured gap by 0.3 eV on average, and was up to about 1 eV too narrow in ionic ones."}, "notes": ["HSE06's band edges were sought on its k-mesh, at points where the ground state's bands lie at or near their edges, and where its own levels pointed to a narrower gap. So a place that symmetry doesn't fix is usually taken from those bands, and is only rough.", "Coordinates of k are in the reciprocal axes of the conventional cell."], "values": {"band_gap_eV": 3.24, "gap_type": "indirect", "valence_top_at": "Γ", "conduction_bottom_at": "near k = (0.5, 0.3, 0)", "least_direct_gap_eV": 3.33, "least_direct_gap_at": "zone-boundary point k = (0.5, 0, 0)", "band_gap_with_spin_orbit_eV": 3.24}, "structure": {"cell": {"a": 7.522, "b": 7.996, "c": 6.954, "beta": 104.21}, "sites": [["Ba", "4e", 0.1809, 0.0769, 0.3064], ["Mg", "4e", 0.3609, 0.6661, 0.3552], ["S", "4e", 0.1223, 0.7458, 0.529], ["S", "4e", 0.434, 0.119, 0.7594]], "relaxed_in": "r²SCAN+rVV10", "starting_structure": "a calculated one from the Alexandria database"}, "ground_state": {"method": "r²SCAN+rVV10", "program": "dft", "energy_above_hull_meV_per_atom": 49, "band_gap_eV": 2.65, "magnetic_order": "none"}, "notes_on_the_results": {"notes": ["Spin–orbit coupling doesn't change the gap in r²SCAN on this structure, and so is taken not to change HSE06's.", "The remaining notes are on the crystal's structure and ground state.", "Another structure of this formula, one from OQMD in space group Pmmn, lies 31 meV per atom below the crystal."]}, "run_times": {"this_property": ["HSE06 single point with band energies (16 atoms, 24 k-points, bands at 4 k-points): 17 s on 16 vCPUs (AMD EPYC).", "r²SCAN single point (16 atoms, 24 k-points): 12 s on 4 vCPUs (Intel Xeon).", "r²SCAN single point (16 atoms, 120 k-points): 10 s on 16 vCPUs (AMD EPYC).", "r²SCAN single point with band energies, 2 runs (16 atoms, 24 k-points): 7 s (bands at 47 k-points) and 14 s (bands at 81 k-points) on 16 vCPUs.", "r²SCAN single point with band energies (16 atoms, 24 k-points, bands at 23 k-points): 11 s on 4 vCPUs (Intel Xeon).", "r²SCAN+SOC single point with band energies (16 atoms, 24 k-points, with a search for the band edges over many further k-points): 19 s on 16 vCPUs (Intel Xeon).", "Together these used 19 vCPU-minutes.", "Of these, the runs added for a study of the band edges with spin–orbit coupling (methods run: r²SCAN, r²SCAN+SOC) used 15 vCPU-minutes.", "A calculation may also rest on runs that weren't added for it."]}}